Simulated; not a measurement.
{"formula": "C11H12ClO4P", "space_group": "P-1", "property": "orbital make-up of the electronic states", "method": {"name": "r²SCAN+rVV10, with Löwdin's projections of the states", "program": "our DFT code", "known_error": "In our tests on 61 crystals, our DFT code and VASP agreed within 0.05 eV on a centre and 1 point on a share nine times in ten, but another choice of orbitals often changes a share by 10 to 60% of itself, and typically moves a centre by 0.1 eV, or by 0.3 for an early metal's d and 0.7 for a metal's p."}, "notes": ["Our DFT code projects the states on free atoms' orbitals, made orthogonal by Löwdin's method, and our own script averages over energy, so counts and shares are approximate.", "A shell's centre is the mean energy of the middle 80% of its filled states, over all its element's atoms, and its marks are the means around their 10% and 90% points. Its count includes its share of the bonds, so a formally empty shell has one too.", "What a shell has below the lowest energy that is counted, as in the 2s bands of N, O and F, is left out, so its count can be short.", "Energies are from the valence-band top, and states are counted down to −12 eV. A shell may have gaps between its marks, so its centre is a mean and needn't be a level. Weight in a distant band can pull a mark far out, and the centre too.", "The shares of the highest filled and the lowest empty state are means over any states that are degenerate with them. Those within 0.3 eV can differ, since a flatter band nearby can outweigh that state.", "The rest of the states lies in shells that aren't named, such as most elements' outer s, or in no orbital, as between the atoms.", "The remaining notes are on the crystal's structure and ground state.", "In a crystal of molecules, the gap in r²SCAN+rVV10 was typically 35 to 45% narrower than by G₀W₀ in our tests."], "caution": "The crystal's structure or ground state is in some doubt; see the notes after the results.", "values": {"filled_shells": {"C 2p": {"electrons_per_atom": 2.8, "centre_eV": -5.51, "lower_mark_eV": -9.4, "upper_mark_eV": -1.6}, "H 1s": {"electrons_per_atom": 0.6, "centre_eV": -5.85, "lower_mark_eV": -9.2, "upper_mark_eV": -3.1}, "P 3p": {"electrons_per_atom": 1.2, "centre_eV": -6.31, "lower_mark_eV": -8.7, "upper_mark_eV": -2.9}, "O 2p": {"electrons_per_atom": 4.5, "centre_eV": -4.54, "lower_mark_eV": -8.3, "upper_mark_eV": -2.2}, "Cl 3p": {"electrons_per_atom": 5.0, "centre_eV": -3.83, "lower_mark_eV": -7.0, "upper_mark_eV": -2.2}}, "shares_within_0.3_eV_of_the_valence_band_top_percent": {"C 2p": 68, "O 2p": 21, "Cl 3p": 3, "H 1s": 2, "P 3p": 2, "the rest": 4}, "shares_within_0.3_eV_of_the_conduction_band_bottom_percent": {"C 2p": 86, "O 2p": 3, "Cl 3p": 2, "P 3p": 1, "H 1s": 1, "the rest": 6}, "shares_of_the_highest_filled_state_percent": {"C 2p": 69, "O 2p": 20, "Cl 3p": 3, "P 3p": 2, "H 1s": 2, "the rest": 3}, "shares_of_the_lowest_empty_state_percent": {"C 2p": 86, "O 2p": 3, "Cl 3p": 2, "H 1s": 2, "P 3p": 1, "the rest": 6}}, "structure": {"cell": {"a": 7.172, "b": 7.74, "c": 10.895, "alpha": 80.62, "beta": 71.45, "gamma": 87.9}, "sites": [["C", "2i", 0.0384, 0.1345, 0.24], ["C", "2i", 0.0627, 0.681, 0.1007], ["C", "2i", 0.064, 0.495, 0.1507], ["C", "2i", 0.1041, 0.2345, 0.8947], ["C", "2i", 0.1186, 0.5942, 0.804], ["C", "2i", 0.1318, 0.7731, 0.7591], ["C", "2i", 0.2009, 0.6719, 0.4272], ["C", "2i", 0.2209, 0.2197, 0.1959], ["C", "2i", 0.2324, 0.3991, 0.1521], ["C", "2i", 0.2973, 0.3271, 0.8299], ["C", "2i", 0.3044, 0.2248, 0.477], ["H", "2i", 0.0277, -0.0059, 0.2734], ["H", "2i", 0.1083, 0.0966, 0.9322], ["H", "2i", 0.1511, 0.6305, 0.3515], ["H", "2i", 0.1187, 0.602, 0.5235], ["H", "2i", 0.1835, 0.8127, 0.4252], ["H", "2i", 0.1749, 0.2541, 0.4467], ["H", "2i", 0.2736, 0.8394, 0.7283], ["H", "2i", 0.352, 0.1467, 0.198], ["H", "2i", 0.3741, 0.4662, 0.1175], ["H", "2i", 0.394, 0.2928, 0.8902], ["H", "2i", 0.3312, 0.0846, 0.4861], ["H", "2i", 0.4307, 0.2971, 0.4055], ["P", "2i", 0.4215, 0.2435, 0.6764], ["O", "2i", 0.289, 0.5141, 0.8097], ["O", "2i", 0.2635, 0.2824, 0.603], ["O", "2i", 0.4034, 0.6257, 0.4071], ["O", "2i", 0.4807, 0.0599, 0.7001], ["Cl", "2i", 0.2863, 0.7935, 0.0309]], "relaxed_in": "r²SCAN+rVV10", "starting_structure": "a measured one from the Crystallography Open Database"}, "ground_state": {"method": "r²SCAN+rVV10", "program": "our DFT code", "energy_above_hull_meV_per_atom": 237, "magnetic_order": "none"}, "notes_on_the_results": {"notes": ["The remaining notes are on the crystal's structure and ground state.", "The crystal's relaxation moved far from the starting structure.", "Its volume ends 7% smaller than in the measured structure from which it began. The calculation leaves out thermal and zero-point expansion."]}, "run_times": {"this_property": ["Our DFT code, r²SCAN+rVV10 single point with density of states (58 atoms, 48 k-points, 384-point k-mesh for the density of states): 2.2 min on 16 vCPUs (AMD EPYC)."]}}